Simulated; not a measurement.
{"formula": "Rb2CuCr4O14·2H2O", "space_group": "P-1", "property": "magnetic ground state among collinear orders", "method": {"name": "r²SCAN+U (U = 3 eV on Cu and 1 eV on Cr)", "program": "dft", "known_error": "It can choose the wrong order, or give one to a crystal that really has none, and on three antiferromagnets of divalent Cu in our tests, r²SCAN with a U made the strongest coupling 1.3 to 1.9 times the measured one. Its competing phases and elements may have used one too. Put on one zero, their energies agreed within 0.13 meV per atom in nine of ten, but about one magnetic run in fifty ended in another state."}, "notes": ["The moments are spins alone, and a site's is that within a sphere whose radius is about 0.4 of its atom's shortest bond.", "A label such as O5 counts that element's sites, in the structure's order.", "In our tests on ten oxides and oxychlorides of divalent Cu, the gap in r²SCAN with a U missed measured ones by 0.4 eV on average, and was from 1.0 too narrow to 0.4 too wide."], "caution": "Some of these results are doubtful; see the notes after them.", "values": {"magnetic_order": "ferromagnetic", "kind_of_order_is_decided_in_this_method": false, "net_moment_μB_per_formula_unit": 1.0, "magnetisation_T": 0.031, "site_moments_μB": {"Cu": 0.75, "O5": 0.04}, "list_of_orders": [{"order": "spins opposed in all of the Cu–Cu pairs at 7.48 Å, none at 7.55 Å and none at 7.73 Å", "energy_meV_per_magnetic_atom": -0.1}, {"order": "spins opposed in all of the Cu–Cu pairs at 7.48 Å, none at 7.55 Å and all at 7.73 Å", "energy_meV_per_magnetic_atom": -0.1}, {"order": "spins opposed in all of the Cu–Cu pairs at 7.48 Å, all at 7.55 Å and none at 7.73 Å", "energy_meV_per_magnetic_atom": -0.1}, {"order": "spins opposed in all of the Cu–Cu pairs at 7.48 Å, all at 7.55 Å and all at 7.73 Å", "energy_meV_per_magnetic_atom": -0.1}, {"order": "parallel spins", "energy_meV_per_magnetic_atom": 0}]}, "structure": {"cell": {"a": 7.734, "b": 7.742, "c": 7.477, "alpha": 92.31, "beta": 89.76, "gamma": 121.58}, "sites": [["Rb", "2i", 0.2102, 0.72, 0.6767], ["Cu", "1a", 0, 0, 0], ["Cr", "2i", 0.3138, 0.5671, 0.1615], ["Cr", "2i", 0.2722, 0.2254, 0.6251], ["O", "2i", 0.151, 0.3428, 0.0823], ["O", "2i", 0.1315, 0.2982, 0.5465], ["O", "2i", 0.2059, 0.6416, 0.3001], ["O", "2i", 0.2227, 1.0005, 0.1188], ["O", "2i", 0.1562, 0.0596, 0.7801], ["O", "2i", 0.4136, 0.7252, 1.0035], ["O", "2i", 0.3381, 0.1207, 0.471], ["O", "2i", 0.5121, 0.5627, 0.2773], ["H", "2i", 0.2371, 0.0286, 0.2486], ["H", "2i", 0.3542, 0.1011, 0.0689]], "relaxed_in": "r²SCAN+U (U = 3 eV on Cu and 1 eV on Cr)", "starting_structure": "a measured one from the Crystallography Open Database"}, "ground_state": {"method": "r²SCAN+U", "program": "dft", "energy_above_hull_meV_per_atom": 6}, "notes_on_the_results": {"notes": ["By their coarse meshes of k-points, the list's energies can be several meV off.", "The crystal's relaxation moved far from the starting structure.", "Its cell's a ends 6% longer than in the measured structure from which it began, which is beyond the usual error.", "The magnetic order is undecided, since the lowest states are too close to rank with confidence. One of them has opposed spins and no net moment, and the values are for another. The spins lie 7.5 Å or more apart and hardly couple, so they would be paramagnetic at all but the lowest temperatures.", "No state is clearly lower than this one, of those found from 15 collinear starts. The list's distances and energies, per Cu, are from rougher runs with fewer k-points, on the structure relaxed from parallel spins. With the full k-points, and relaxed only where that promised a gain, the best other state lies 0.1 meV per Cu lower. That is so slight that parallel spins are shown by convention. The list leaves out further states, from 0.0 up.", "The electrons with a U may settle in several states, and this is the lowest that a search found in this cell."]}}